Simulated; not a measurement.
{"formula": "Fe3O4", "space_group": "Fd-3m", "property": "relaxed structure and ground state", "method": {"name": "r²SCANh", "program": "dft", "in_general": "The crystal is relaxed with density functional theory in a plane-wave PAW code, using r²SCANh, a hybrid of r²SCAN with a tenth of exact exchange, with spin. DFT starts from a learned potential's guess (PET-MAD or PET-OMat) where that lies near the starting structure, and from the starting structure too where the guess goes far. A few collinear magnetic orders are tried wherever a moment survives, and the relaxation keeps the starting symmetry unless such an order lowers it. All this is at 0 K, for perfectly ordered crystals, without zero-point energy, spin–orbit coupling, a Hubbard U or long-range dispersion forces. Here r²SCAN relaxes each crystal first and searches its magnetic orders. r²SCANh then relaxes it again on a coarser k-mesh, and its energy is corrected to the usual mesh by the change that r²SCAN shows between the two. That leaves an error of about 2 meV per atom in an insulator, and up to 20 in a metal. Where both functionals give a crystal no moments and a gap of over 0.15 eV, and r²SCAN shows that the coarser mesh displaces its structure, that is corrected in the same way."}, "caution": "Some of these results are doubtful; see the notes after them.", "structure": {"origin_choice": 2, "cell": {"a": 8.381}, "sites": [["Fe", "8a", 0.125, 0.125, 0.125], ["Fe", "16d", 0.5, 0.5, 0.5], ["O", "32e", 0.2546, 0.2546, 0.2546]], "relaxed_in": "r²SCANh", "starting_structure": "a measured one from the Crystallography Open Database", "before_relaxation": {"space_group": "Fd-3m", "origin_choice": 2, "cell": {"a": 8.395}, "sites": [["Fe", "8a", 0.125, 0.125, 0.125], ["Fe", "16d", 0.5, 0.5, 0.5], ["O", "32e", 0.2546, 0.2546, 0.2546]]}}, "values": {"volume_Å3_per_atom": 10.51, "density_g_per_cm3": 5.22, "formation_energy_eV_per_atom": -1.768, "band_gap_eV": 0.13, "least_direct_gap_eV": 0.28, "magnetic_order": "ferrimagnetic", "net_spin_moment_μB_per_formula_unit": 4.0, "largest_atomic_spin_moment_μB": 3.89}, "measured": ["Measured at 293 K: a = 8.395 Å (Gatta et al., Physics and Chemistry of Minerals, 2007; COD 9010939). The relaxed volume is 0.5% smaller. In the measured cell, the relaxed fractional coordinates put every atom within 0.01 Å of its measured place."], "notes_on_the_results": {"notes": ["Relaxed Fe₃O₄: space group Fd-3m, 14 atoms in the primitive cell, 10.51 Å³ per atom, 5.22 g/cm³", "Neighbours: Fe1 has 4 O at 1.88 Å [FeO₄ tetrahedron]. Fe2 has 6 O at 2.06 Å [FeO₆ octahedron]. O has 4 Fe (1 at 1.88 and 3 at 2.06 Å). The shortest Fe–Fe distance is 2.96 Å.", "Formation energy: −1.768 eV per atom, from ferromagnetic bcc Fe (space group Im-3m) and O₂ molecules.", "Magnetism: ferrimagnetic, with a net moment of 4.00 μB per formula unit (μ₀M = 0.633 T). Spins are parallel out to 2.96 Å, and opposed in all of the Fe1–Fe2 pairs at 3.47 Å and in none of the Fe1–Fe1 pairs at 3.63 Å. The moments within atomic spheres, whose radii are about 0.4 of each atom's shortest bond and so grow with it, are Fe1 −3.70; Fe2 3.89 and 3.51; O 0.08 and 0.04 μB. r²SCAN searched the magnetic orders from 11 collinear starts. r²SCANh ran two states with opposed spins, and at least the lowest was then relaxed in it, as were parallel spins. In r²SCANh it lies 181 meV per Fe below them, give or take 47 on these k-meshes. Only one of the two has a gap, so they may differ in the state of their orbitals and not just in the coupling of their spins. r²SCAN ranked the orders without a gap, which changes the couplings, so an order that wasn't tried in r²SCANh may lie lower. So that difference isn't given as the energy between orders. In r²SCAN itself, the best order with opposed spins lies 241 meV per Fe below parallel spins.", "The d or f electrons can settle in several states. Started from orbitals that a U had ordered, they end 14 meV per atom lower than from the usual start, before r²SCANh moves any atom, and that state is given. The U itself isn't in the result.", "This state strains the crystal by up to 0.5% and shifts atoms by up to 0.04 Å, which is averaged out in the structure above. Before that averaging, half of Fe2 has 6 O (2 at 2.03 and 4 at 2.04 Å) and half has 6 O (4 at 2.07 and 2 at 2.11 Å).", "r²SCANh began from r²SCAN's result, and ran on a coarser k-mesh. r²SCAN makes this crystal a metal, unlike r²SCANh, so it can't correct the energy for that mesh, which may leave it off by a few meV per atom.", "r²SCAN had relaxed the crystal to 10.41 Å³ per atom.", "Band gap (r²SCANh): 0.13 eV, indirect, from a point near k = (0.99, 0.02, 0.02) to Γ. Both edges belong to the minority spin. The least direct gap within one spin is 0.28 eV, at a point near k = (0.98, 0, 0). Here k is in the reciprocal axes of the conventional cell. On this structure r²SCAN has no gap."]}, "run_times": {"this_calculation": ["r²SCAN single point, 16 runs: from 4 s (14 atoms, 5×5×5 k-mesh, light settings) to 58 s (14 atoms, 9×9×9 k-mesh, spin-polarised) on 4 vCPUs, summing to 8.8 min.", "r²SCAN single point, 3 runs (spin-polarised): from 28 s (14 atoms, 576 k-points) to 53 s (28 atoms, 64 k-points, light settings) on 16 vCPUs (AMD EPYC), summing to 1.8 min.", "r²SCAN relaxation, 2 runs (14 atoms, 7×7×7 k-mesh, spin-polarised, 5 steps): 21 to 41 s each on 16 vCPUs.", "r²SCAN+U single point, 16 runs (14 atoms): from 15 s (4×4×4 k-mesh, spin-polarised) to 4.3 min (5×5×5 k-mesh, spin-polarised, light settings) on 4 vCPUs, summing to 15 min.", "r²SCAN+U single point, 4 runs (spin-polarised): from 17 s (14 atoms, 7×7×7 k-mesh) to 53 s (28 atoms, 64 k-points, light settings) on 16 vCPUs, summing to 1.9 min.", "r²SCAN+U search for the lowest filling of the orbitals, 2 runs (14 atoms, 16 k-points, spin-polarised, light settings): 25 s to 3.9 min each on 4 vCPUs.", "r²SCANh single point, 8 runs (14 atoms, 5×5×5 k-mesh, spin-polarised): 2.2 to 16 min each on 16 vCPUs, summing to 76 min.", "PBEsol+U single point, 9 runs (14 atoms, 16 k-points, spin-polarised): 2 to 68 s each on 4 vCPUs, summing to 2.5 min.", "PBEsol+U search for the lowest filling of the orbitals, 4 runs (14 atoms, 16 k-points, spin-polarised, light settings): 34 s to 3.0 min each on 4 vCPUs, summing to 7.0 min.", "PBEsol+U single point, with its SCF unconverged (14 atoms, 16 k-points, spin-polarised): 14 s on 4 vCPUs (AMD EPYC).", "r²SCANh relaxation, 3 runs (14 atoms, 5×5×5 k-mesh, spin-polarised): from 4.2 min (5 steps) to 23 min (6 steps) on 16 vCPUs (AMD EPYC), summing to 48 min.", "r²SCAN single point with band energies, 2 runs (14 atoms, 576 k-points, spin-polarised): 29 s (bands at 4 k-points) and 42 s (bands at 244 k-points) on 16 vCPUs (AMD EPYC).", "r²SCANh single point with band energies, 6 runs (14 atoms, 5×5×5 k-mesh, spin-polarised): from 6.0 min (bands at 8 k-points) to 13 min (bands at 14 k-points) on 16 vCPUs, summing to 51 min.", "Together these used 51 vCPU-hours."]}}